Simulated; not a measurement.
{"property": "hyperfine couplings of a paramagnetic defect, as ESR and ENDOR would see them", "host": "α-quartz SiO₂", "formula": "SiO2", "defect": "N on a site of O next to an interstitial H", "symbol": "N_O–H_i", "charge": -1, "spin_S": "1/2", "method": "Every coupling is calculated by DFT, and not measured, in the plane-wave PAW program VASP 6.6.1 (a patched build), with the tensors as in Szász, Hornos, Marsman and Gali (Phys. Rev. B 88, 075202). Each is under its method's name: the screened hybrid HSE06; DD-PBE0, an unscreened hybrid with a share of 1/ε∞ = 0.417 of exact exchange (with ε∞ from r²SCAN in our DFT code); the meta-GGA r²SCAN; or the GGA PBEsol. With less exact exchange a trapped carrier tends to spread further. The cell has 144 sites, on r²SCAN's lattice from our DFT code, with the Γ point alone, a cutoff of 400 eV and the PAW files H, N, O and Si_GW. The starting structure and the spin came from an earlier search over sites, shapes and spins, in r²SCAN and HSE06 in our DFT code. HSE06 relaxed it at that spin, aiming at forces under 0.05 eV/Å. Each method was then made self-consistent at that one structure and spin, from HSE06's orbitals. The contact term includes VASP's perturbative term for the core's polarisation at N and O, which VASP finds with a GGA's potential in every method. It leaves out the frozen core's polarisation at Si. The calculation is scalar-relativistic, with no spin–orbit coupling, and so has no g shift and no orbital term. It has no vibrations either. Nuclear spins, moments and abundances are from EasySpin's table, after Stone (IAEA INDC(NDS)-0658 and 0650).", "lab_check": "For nuclei other than transition-metal guests' own, the method passed its check against 73 measured couplings of 45 centres: HSE06's median error in a coupling's size was 7%, with 65 within 30%. DD-PBE0's was 7%, r²SCAN's 10% and PBEsol's 19%. HSE06's median error in 16 measured quadrupole couplings' sizes was 8%, and 58 of 71 centres had the point group of their source's model. Signs weren't checked, and many of the measured values were read from abstracts or from others' tables. Another 8 measured centres have no finished calculation.", "known_error": "In tests in HSE06 on a few centres, the largest coupling of the atom with the most spin changed by up to 7% in a cell twice as large (5 centres, in SiC, AlN, Si₃N₄ and HfO₂), by up to 3% with a higher cutoff and finer grids (9 centres), and by under 1% when relaxed further (10). In the first two of those tests, weaker couplings changed by up to 11% and 6%. All of those were at the Γ point. For five more centres in smaller cells of InGaZnO₄, In₂O₃ and ZnO, three of them at a mean-value point, the higher cutoff and finer grids changed none by over 4%. In narrower gaps the spin reaches further, and the errors are larger: for Se⁺ in Si, in PBEsol, 512 sites on a mesh changed the nearest Si's coupling by about 20%, and a weaker one by over a factor of two. Each PAW file was tested on a few small radicals or free ions, against all-electron X2C in PySCF in the same functional, with the coupling's operator by our own code. Each isotope below has VASP's error in a for the worst test with s-like spin, and for the worst with pure p or d spin, whose a comes from polarisation alone, where there was such a test. Those errors are percentages of the all-electron HSE06 value, and a positive one lies on the side away from zero. With p or d spin, much of r²SCAN's and PBEsol's difference from HSE06 in a is this error in the core's treatment, so b and the atoms' spins compare the functionals more fairly. The field gradients weren't tested in that way. Quadrupole couplings of B, Zn, Ga, Ge and In may be somewhat off. Searching 61 defects again, with three times the random moves, found a lower state at 7 of their 183 stable charges (4%).", "definitions": "Couplings are for H = S·A·I, with the state's whole spin S, and include the sign of the isotope's magnetic moment. The isotropic part a is the contact term. The axial part b is half of the dipolar principal value of largest size, so an axial tensor has a + 2b along its axis and a − b across it. At g = 2, 28.0 MHz splits a line by 1 mT. Vzz is the electric field gradient's principal value of largest size, and η is |Vxx − Vyy|/|Vzz|. In the methods other than HSE06, b and Vzz are from the principal values whose axes lie nearest to HSE06's. An atom's spin is the net spin, in electrons, of all the space that is nearer to it than to any other atom, so a vacancy's is shared among its neighbours. The parts by angular momentum are those within its PAW sphere, which misses much of a diffuse orbital and can take in some of a neighbour's. Places are in Å from the defect's middle. They and the axes are in the Cartesian frame of the primitive cell below. A small v is a vacancy.", "notes": ["In the search this charge was never the lowest, at any Fermi level in the gap, so it would be seen only out of equilibrium, as after light or irradiation."], "structure_in_HSE06": {"in_words": "One H lies between the sites, with 1 N at 1.08 Å, 3 Si at 2.29 to 2.30 Å and 1 O at 2.58 Å. One N lies on a 2-fold site of O, with 1 H at 1.08 Å and 2 Si at 1.67 Å. Those two atoms are 1.08 Å apart.", "atoms_as_element_x_y_z_spin": ["H 0.27 -0.35 0.31 0.28", "N -0.27 0.35 -0.31 0.08", "Si -1.79 0.68 0.28 0.01", "Si 0.73 0.91 -1.53 0.01", "Si 1.59 -1.33 1.91 0.27"]}, "spin_on_all_atoms_by_element": {"HSE06": {"H": 0.28, "N": 0.08, "O": 0.32, "Si": 0.32}, "DD-PBE0": {"H": 0.29, "N": 0.09, "O": 0.31, "Si": 0.32}, "r²SCAN": {"H": 0.27, "N": 0.08, "O": 0.34, "Si": 0.31}, "PBEsol": {"H": 0.24, "N": 0.07, "O": 0.39, "Si": 0.3}}, "isotopes": {"¹H": {"I": "1/2", "γ/2π_MHz/T": 42.577, "natural_abundance_percent": 99.9885, "tests_on_radicals": {"with s-like spin": {"all_electron_a_in_HSE06_MHz": 1440, "VASP's_error_percent": {"HSE06": 0, "r²SCAN": 1, "PBEsol": 0}}}}, "¹⁴N": {"I": "1", "γ/2π_MHz/T": 3.078, "Q_barn": 0.02044, "natural_abundance_percent": 99.632, "tests_on_radicals": {"with s-like spin": {"all_electron_a_in_HSE06_MHz": 127, "VASP's_error_percent": {"HSE06": 2, "r²SCAN": 13, "PBEsol": 5}}, "with pure p spin": {"all_electron_a_in_HSE06_MHz": 26.2, "VASP's_error_percent": {"HSE06": 6, "r²SCAN": 67, "PBEsol": 22}}, "VASP's_error_in_b_in_HSE06_percent": 3}}, "²⁹Si": {"I": "1/2", "γ/2π_MHz/T": -8.465, "natural_abundance_percent": 4.6832, "tests_on_radicals": {"with s-like spin": {"all_electron_a_in_HSE06_MHz": -416, "VASP's_error_percent": {"HSE06": 1, "r²SCAN": -5, "PBEsol": 2}}, "with pure p spin": {"all_electron_a_in_HSE06_MHz": -145, "VASP's_error_percent": {"HSE06": 3, "r²SCAN": -15, "PBEsol": 8}}, "VASP's_error_in_b_in_HSE06_percent": -1}}, "¹⁷O": {"I": "5/2", "γ/2π_MHz/T": -5.774, "Q_barn": -0.0256, "natural_abundance_percent": 0.038, "tests_on_radicals": {"with s-like spin": {"all_electron_a_in_HSE06_MHz": -275, "VASP's_error_percent": {"HSE06": 3, "r²SCAN": 15, "PBEsol": 6}}, "with pure p spin": {"all_electron_a_in_HSE06_MHz": -58.8, "VASP's_error_percent": {"HSE06": 5, "r²SCAN": 69, "PBEsol": 19}}, "VASP's_error_in_b_in_HSE06_percent": 2}}}, "about_the_shells": "No symmetry was imposed on the runs. The approximate point group has those of the crystal's operations that keep the nearby atoms within 0.07 Å (0.2 Å in a flexible network, if its bonds match), and the main spins and their couplings within 15%, in HSE06 or on a mesh if one was run. Spins and tensors are averaged over it, since the supercell and its k-point often have less symmetry than the defect. Where they split like nuclei by more than that, the group found is too low. A shell is the nuclei of one element that lie about as far from the defect's middle and whose principal values match within about 5% of the largest, by symmetry or by chance. Its values are their mean, and its place, neighbours and axis are those of one of them. Only the defect's own atoms, those with the most spin and the most strongly coupled are given, and none that lies nearly as close to the defect's image in the next cell. The values are for one frozen structure, whose spin can be gathered on fewer atoms than ESR finds. A real centre that hops or tunnels between like distortions shows their average, and one on another of the host's sites may differ.", "approximate_point_group": "C1", "shells": [{"nucleus": "¹H", "count": 1, "role": "the defect's own and the one with the most spin in HSE06", "place_Å": "0.27 -0.35 0.31", "neighbours": "1 N at 1.08 Å", "spin_on_each_atom": {"HSE06": 0.277, "DD-PBE0": 0.286, "r²SCAN": 0.267, "PBEsol": 0.239}, "spin_in_its_sphere_in_HSE06": {"s": 0.007, "p": 0.015}, "isotropic_a_MHz": {"HSE06": 19.7, "DD-PBE0": 6.42, "r²SCAN": 29.2, "PBEsol": 31.7}, "axial_b_MHz": {"HSE06": 26.4, "DD-PBE0": 28.2, "r²SCAN": 26.5, "PBEsol": 21.4}, "principal_values_in_HSE06_MHz": [72.4, -7.08, -6.34], "axis_of_b_in_HSE06": "0.55 -0.58 0.60"}, {"nucleus": "¹⁴N", "count": 1, "role": "the defect's own", "place_Å": "-0.27 0.35 -0.31", "from_the_nearest_atom_with_the_most_spin_Å": 1.08, "neighbours": "1 H at 1.08 Å and 2 Si at 1.67 Å", "spin_on_each_atom": {"HSE06": 0.083, "DD-PBE0": 0.088, "r²SCAN": 0.084, "PBEsol": 0.07}, "spin_in_its_sphere_in_HSE06": {"s": 0.02, "p": 0.047}, "isotropic_a_MHz": {"HSE06": 61.8, "DD-PBE0": 61.5, "r²SCAN": 64.8, "PBEsol": 59.6}, "core's_part_of_a_in_HSE06_MHz": -2.55, "axial_b_MHz": {"HSE06": 3.7, "DD-PBE0": 4.01, "r²SCAN": 3.69, "PBEsol": 2.97}, "principal_values_in_HSE06_MHz": [69.2, 58.1, 58.1], "axis_of_b_in_HSE06": "-0.52 0.62 -0.59", "quadrupole_coupling_eQVzz/h_MHz": {"HSE06": -2.79, "DD-PBE0": -2.78, "r²SCAN": -2.75, "PBEsol": -2.74}, "η_in_HSE06": 0.41}, {"nucleus": "²⁹Si", "count": 1, "place_Å": "1.59 -1.33 1.91", "from_the_nearest_atom_with_the_most_spin_Å": 2.29, "neighbours": "4 O at 1.66 to 1.70 Å", "spin_on_each_atom": {"HSE06": 0.271, "DD-PBE0": 0.282, "r²SCAN": 0.26, "PBEsol": 0.229}, "spin_in_its_sphere_in_HSE06": {"s": 0.063, "p": 0.079, "d": 0.029}, "isotropic_a_MHz": {"HSE06": -600, "DD-PBE0": -606, "r²SCAN": -581, "PBEsol": -534}, "axial_b_MHz": {"HSE06": -31.5, "DD-PBE0": -33.7, "r²SCAN": -30.5, "PBEsol": -24.9}, "principal_values_in_HSE06_MHz": [-663, -569, -568], "axis_of_b_in_HSE06": "0.56 -0.30 0.77"}, {"nucleus": "¹⁷O", "count": 1, "place_Å": "0.74 -0.25 2.85", "from_the_nearest_atom_with_the_most_spin_Å": 2.58, "neighbours": "2 Si at 1.59 to 1.66 Å", "spin_on_each_atom": {"HSE06": 0.056, "DD-PBE0": 0.057, "r²SCAN": 0.054, "PBEsol": 0.052}, "spin_in_its_sphere_in_HSE06": {"s": 0.015, "p": 0.024}, "isotropic_a_MHz": {"HSE06": -145, "DD-PBE0": -144, "r²SCAN": -145, "PBEsol": -140}, "core's_part_of_a_in_HSE06_MHz": 1.52, "axial_b_MHz": {"HSE06": -5.54, "DD-PBE0": -5.89, "r²SCAN": -5.44, "PBEsol": -4.69}, "principal_values_in_HSE06_MHz": [-156, -140, -139], "axis_of_b_in_HSE06": "-0.09 0.22 0.97", "quadrupole_coupling_eQVzz/h_MHz": {"HSE06": -5.58, "DD-PBE0": -5.63, "r²SCAN": -5.37, "PBEsol": -5.43}, "η_in_HSE06": 0.27}, {"nucleus": "¹⁷O", "count": 1, "place_Å": "2.88 -0.74 1.00", "from_the_nearest_atom_with_the_most_spin_Å": 2.73, "neighbours": "2 Si at 1.60 to 1.68 Å", "spin_on_each_atom": {"HSE06": 0.094, "DD-PBE0": 0.096, "r²SCAN": 0.091, "PBEsol": 0.087}, "spin_in_its_sphere_in_HSE06": {"s": 0.013, "p": 0.054}, "isotropic_a_MHz": {"HSE06": -124, "DD-PBE0": -125, "r²SCAN": -124, "PBEsol": -117}, "core's_part_of_a_in_HSE06_MHz": 7.93, "axial_b_MHz": {"HSE06": -12.5, "DD-PBE0": -13.1, "r²SCAN": -12.3, "PBEsol": -10.7}, "principal_values_in_HSE06_MHz": [-149, -112, -111], "axis_of_b_in_HSE06": "0.99 0.04 0.10", "quadrupole_coupling_eQVzz/h_MHz": {"HSE06": -4.98, "DD-PBE0": -5.07, "r²SCAN": -4.73, "PBEsol": -4.7}, "η_in_HSE06": 0.48}, {"nucleus": "¹⁷O", "count": 1, "place_Å": "0.85 -2.82 1.65", "from_the_nearest_atom_with_the_most_spin_Å": 2.87, "neighbours": "2 Si at 1.60 to 1.69 Å", "spin_on_each_atom": {"HSE06": 0.098, "DD-PBE0": 0.1, "r²SCAN": 0.095, "PBEsol": 0.09}, "spin_in_its_sphere_in_HSE06": {"s": 0.013, "p": 0.056}, "isotropic_a_MHz": {"HSE06": -119, "DD-PBE0": -119, "r²SCAN": -119, "PBEsol": -113}, "core's_part_of_a_in_HSE06_MHz": 8.36, "axial_b_MHz": {"HSE06": -12.9, "DD-PBE0": -13.5, "r²SCAN": -12.6, "PBEsol": -11.0}, "principal_values_in_HSE06_MHz": [-144, -106, -105], "axis_of_b_in_HSE06": "0.04 0.88 -0.46", "quadrupole_coupling_eQVzz/h_MHz": {"HSE06": -4.67, "DD-PBE0": -4.76, "r²SCAN": -4.43, "PBEsol": -4.4}, "η_in_HSE06": 0.6}, {"nucleus": "²⁹Si", "count": 1, "place_Å": "0.69 0.92 3.92", "from_the_nearest_atom_with_the_most_spin_Å": 3.85, "neighbours": "4 O at 1.59 to 1.62 Å", "spin_on_each_atom": {"HSE06": 0.013, "DD-PBE0": 0.011, "r²SCAN": 0.013, "PBEsol": 0.014}, "spin_in_its_sphere_in_HSE06": {"s": 0.006, "p": 0.005, "d": 0.001}, "isotropic_a_MHz": {"HSE06": -54.4, "DD-PBE0": -47.7, "r²SCAN": -56.1, "PBEsol": -62.9}, "axial_b_MHz": {"HSE06": -2.23, "DD-PBE0": -2.27, "r²SCAN": -2.12, "PBEsol": -1.86}, "principal_values_in_HSE06_MHz": [-58.9, -52.3, -52.1], "axis_of_b_in_HSE06": "-0.10 0.93 0.35"}, {"nucleus": "¹⁷O", "count": 1, "place_Å": "-2.78 1.22 -0.88", "from_the_nearest_atom_with_the_most_spin_Å": 3.63, "neighbours": "2 Si at 1.60 to 1.62 Å", "spin_on_each_atom": {"HSE06": 0.006, "DD-PBE0": 0.005, "r²SCAN": 0.007, "PBEsol": 0.007}, "spin_in_its_sphere_in_HSE06": {"s": 0.001, "p": 0.001}, "isotropic_a_MHz": {"HSE06": -12.6, "DD-PBE0": -10.0, "r²SCAN": -15.6, "PBEsol": -18.8}, "core's_part_of_a_in_HSE06_MHz": -0.01, "axial_b_MHz": {"HSE06": -0.4, "DD-PBE0": -0.42, "r²SCAN": -0.44, "PBEsol": -0.35}, "principal_values_in_HSE06_MHz": [-13.4, -12.2, -12.1], "axis_of_b_in_HSE06": "0.96 -0.27 0.05", "quadrupole_coupling_eQVzz/h_MHz": {"HSE06": -5.29, "DD-PBE0": -5.37, "r²SCAN": -5.05, "PBEsol": -5.04}, "η_in_HSE06": 0.27}], "agreement_between_methods": {"about": "Each is against HSE06. The overlap is 1 − Σ|s − s′|/Σ(|s| + |s′|) over all atoms, and is 1 where their spins are the same. The counts and the mean are over the shells above that have a principal value of 5 MHz or more in HSE06, and the mean is of the changes' sizes, in the principal value whose axis lies nearest to that of HSE06's largest.", "DD-PBE0": {"overlap_of_the_atoms'_spins": 0.97, "shells_with_the_same_sign_of_a": "8 of 8", "same_strongest_shell": true, "mean_change_in_the_largest_principal_value_percent": 6}, "r²SCAN": {"overlap_of_the_atoms'_spins": 0.97, "shells_with_the_same_sign_of_a": "8 of 8", "same_strongest_shell": true, "mean_change_in_the_largest_principal_value_percent": 6}, "PBEsol": {"overlap_of_the_atoms'_spins": 0.89, "shells_with_the_same_sign_of_a": "8 of 8", "same_strongest_shell": true, "mean_change_in_the_largest_principal_value_percent": 12}}, "host_crystal": {"space_group": "P3_221", "primitive_cell_Å": ["4.9192 0.0000 0.0000", "-2.4596 4.2602 0.0000", "0.0000 0.0000 5.4160"], "supercell_matrix": [[-2, 1, 0], [-2, -3, 0], [2, 1, 2]], "nearest_image_Å": 13}, "run_times": ["a rough start in PBEsol or PBEsol+U, an HSE06 relaxation, and the couplings in HSE06 and then in the three other methods, in VASP (145 atoms): 4,466 s on 16 vCPUs (AMD EPYC)."]}